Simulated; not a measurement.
{"series": "Binding of L, with a charge of −2, to give Cd(II) with 1 × L, at a net charge of 0", "what_changes": "the ligand L", "about": "These values are gathered from the members' own records, and the series may have further members that aren't given here. A pair of members is compared in the methods that have both. The methods disagree on it if two put it in opposite orders, each by more than any stated margin, and it's otherwise too close to tell if one is within that margin. Signs are counted likewise. A percentage is null where the mean size is within the margin. Agreement between methods doesn't show that they're right.", "quantities": [{"quantity": "log₁₀ K of binding, with 12 outer waters", "methods_and_checks": ["Single points in def2-TZVPD and SMD water, with any CCSD(T) in a local approximation (DLPNO) and near its basis limit, on B3LYP-D4's structures and vibrations of the lowest forms that a learned potential proposed, at 25 °C. Any CCSD(T) has ωB97M-V's outer waters. All methods share their arrangements, which scatter by about 6 kJ/mol a solute, so small differences between members may be chance. Against 553 binding constants that were measured, or follow from measured constants, ωB97M-V's values with 12 outer waters were 2.5 powers of ten off on average (50% of their mean size), with a mean error of +1.8. The other methods' average misses were: PBE0-D3(BJ) 3.3, r²SCAN-D4 2.9, CCSD(T) 2.5 (on 131). Between like-charged cases that differ only in the ion or the ligand, the 2741 changes were off by 67% of their measured mean size, and 92% of the 1754 of a power of ten or more had the right sign. Within one oxidation state, the 2708 changes were off by 67% of their measured mean size, and 92% of the 1736 of a power of ten or more had the right sign. The check of ωB97M-V, whose marks were 2 powers of ten, 50% and 85%, was missed."], "members": [{"member": "1-hydroxyethane-1,1-diphosphonate, as C₂H₆O₇P₂²⁻", "note": "[Cd(H₂O)₇]²⁺ + C₂H₆O₇P₂²⁻ ⇌ [Cd(C₂H₆O₇P₂)(H₂O)₄] + 3 H₂O.", "ωB97M-V": 7.1, "PBE0-D3(BJ)": 11.6, "r²SCAN-D4": 8.8}, {"member": "L-tartrate, as C₄H₄O₆²⁻", "note": "[Cd(H₂O)₇]²⁺ + C₄H₄O₆²⁻ ⇌ [Cd(C₄H₄O₆)(H₂O)₅] + 2 H₂O.", "ωB97M-V": 3.5, "PBE0-D3(BJ)": 4.9, "r²SCAN-D4": 4.8}, {"member": "catecholate, as C₆H₄O₂²⁻", "note": "[Cd(H₂O)₇]²⁺ + C₆H₄O₂²⁻ ⇌ [Cd(C₆H₄O₂)(H₂O)₃] + 4 H₂O.", "ωB97M-V": 10.5, "PBE0-D3(BJ)": 14.5, "r²SCAN-D4": 10.7, "CCSD(T)": 13.0}, {"member": "malonate, as C₃H₂O₄²⁻", "note": "[Cd(H₂O)₇]²⁺ + C₃H₂O₄²⁻ ⇌ [Cd(C₃H₂O₄)(H₂O)₆] + H₂O.", "ωB97M-V": 1.8, "PBE0-D3(BJ)": 3.1, "r²SCAN-D4": 2.7}, {"member": "oxalate, as C₂O₄²⁻", "note": "[Cd(H₂O)₇]²⁺ + C₂O₄²⁻ ⇌ [Cd(C₂O₄)(H₂O)₄] + 3 H₂O.", "ωB97M-V": 5.4, "PBE0-D3(BJ)": 8.2, "r²SCAN-D4": 6.3, "CCSD(T)": 8.1}, {"member": "phosphate, as HPO₄²⁻", "note": "[Cd(H₂O)₇]²⁺ + HPO₄²⁻ ⇌ [Cd(HPO₄)(H₂O)₅] + 2 H₂O.", "ωB97M-V": 3.9, "PBE0-D3(BJ)": 6.3, "r²SCAN-D4": 4.6, "CCSD(T)": 5.1}, {"member": "sulfate, as SO₄²⁻", "note": "[Cd(H₂O)₇]²⁺ + SO₄²⁻ ⇌ [Cd(SO₄)(H₂O)₅] + 2 H₂O.", "ωB97M-V": 3.7, "PBE0-D3(BJ)": 7.0, "r²SCAN-D4": 4.7, "CCSD(T)": 5.6}], "agreement": {"margin": 0.5, "all methods": {"on_each_member's_sign": {"agree": 7, "disagree": 0}, "on_each_pair's_order": {"agree": 18, "disagree": 0, "too_close_to_tell": 3}}, "PBE0-D3(BJ) against ωB97M-V": {"on_each_member's_sign": {"agree": 7, "disagree": 0}, "on_each_pair's_order": {"agree": 18, "disagree": 0, "too_close_to_tell": 3}, "mean_difference": 2.81, "mean_absolute_difference_as_percent_of_the_mean_size": 54.9, "mean_absolute_difference_in_changes_between_members_as_percent_of_their_mean_size": 44.9}, "r²SCAN-D4 against ωB97M-V": {"on_each_member's_sign": {"agree": 7, "disagree": 0}, "on_each_pair's_order": {"agree": 18, "disagree": 0, "too_close_to_tell": 3}, "mean_difference": 0.957, "mean_absolute_difference_as_percent_of_the_mean_size": 18.7, "mean_absolute_difference_in_changes_between_members_as_percent_of_their_mean_size": 16.6}, "CCSD(T) against ωB97M-V": {"on_each_member's_sign": {"agree": 4, "disagree": 0}, "on_each_pair's_order": {"agree": 5, "disagree": 0, "too_close_to_tell": 1}, "mean_difference": 2.07, "mean_absolute_difference_as_percent_of_the_mean_size": 35.3, "mean_absolute_difference_in_changes_between_members_as_percent_of_their_mean_size": 23.3}}}, {"quantity": "log₁₀ K of binding, with no outer waters", "methods_and_checks": ["Single points in def2-TZVPD and SMD water, with any CCSD(T) in a local approximation (DLPNO) and near its basis limit, on B3LYP-D4's structures and vibrations of the lowest forms that a learned potential proposed, at 25 °C. Each species' form was chosen by ωB97M-V, allowing for outer waters, and so needn't be its lowest without them, or in another method. Against 553 binding constants that were measured, or follow from measured constants, ωB97M-V's values with no outer waters were 9.3 powers of ten off on average (185% of their mean size), with a mean error of +9.3. The other methods' average misses were: PBE0-D3(BJ) 10.0, r²SCAN-D4 10.1, LC-ωPBE-D3(BJ) 10.4, CCSD(T) 9.1 (on 188). Between like-charged cases that differ only in the ion or the ligand, the 2741 changes were off by 121% of their measured mean size, and 93% of the 1754 of a power of ten or more had the right sign. Within one oxidation state, the 2708 changes were off by 120% of their measured mean size, and 93% of the 1736 of a power of ten or more had the right sign. The check of ωB97M-V, whose marks were 2 powers of ten, 50% and 85%, was missed."], "members": [{"member": "1-hydroxyethane-1,1-diphosphonate, as C₂H₆O₇P₂²⁻", "note": "[Cd(H₂O)₇]²⁺ + C₂H₆O₇P₂²⁻ ⇌ [Cd(C₂H₆O₇P₂)(H₂O)₄] + 3 H₂O.", "ωB97M-V": 14.3, "PBE0-D3(BJ)": 16.1, "r²SCAN-D4": 14.4, "LC-ωPBE-D3(BJ)": 16.3}, {"member": "L-tartrate, as C₄H₄O₆²⁻", "note": "[Cd(H₂O)₇]²⁺ + C₄H₄O₆²⁻ ⇌ [Cd(C₄H₄O₆)(H₂O)₅] + 2 H₂O.", "ωB97M-V": 6.9, "PBE0-D3(BJ)": 7.1, "r²SCAN-D4": 7.2, "LC-ωPBE-D3(BJ)": 7.1}, {"member": "catecholate, as C₆H₄O₂²⁻", "note": "[Cd(H₂O)₇]²⁺ + C₆H₄O₂²⁻ ⇌ [Cd(C₆H₄O₂)(H₂O)₃] + 4 H₂O.", "ωB97M-V": 22.0, "PBE0-D3(BJ)": 23.4, "r²SCAN-D4": 21.1, "LC-ωPBE-D3(BJ)": 24.4, "CCSD(T)": 24.5}, {"member": "malonate, as C₃H₂O₄²⁻", "note": "[Cd(H₂O)₇]²⁺ + C₃H₂O₄²⁻ ⇌ [Cd(C₃H₂O₄)(H₂O)₆] + H₂O.", "ωB97M-V": 8.6, "PBE0-D3(BJ)": 9.4, "r²SCAN-D4": 10.1, "LC-ωPBE-D3(BJ)": 8.1}, {"member": "oxalate, as C₂O₄²⁻", "note": "[Cd(H₂O)₇]²⁺ + C₂O₄²⁻ ⇌ [Cd(C₂O₄)(H₂O)₄] + 3 H₂O.", "ωB97M-V": 12.2, "PBE0-D3(BJ)": 12.7, "r²SCAN-D4": 11.6, "LC-ωPBE-D3(BJ)": 13.6, "CCSD(T)": 14.9}, {"member": "phosphate, as HPO₄²⁻", "note": "[Cd(H₂O)₇]²⁺ + HPO₄²⁻ ⇌ [Cd(HPO₄)(H₂O)₅] + 2 H₂O.", "ωB97M-V": 10.5, "PBE0-D3(BJ)": 12.1, "r²SCAN-D4": 11.7, "LC-ωPBE-D3(BJ)": 11.6, "CCSD(T)": 11.7}, {"member": "sulfate, as SO₄²⁻", "note": "[Cd(H₂O)₇]²⁺ + SO₄²⁻ ⇌ [Cd(SO₄)(H₂O)₅] + 2 H₂O.", "ωB97M-V": 10.2, "PBE0-D3(BJ)": 12.1, "r²SCAN-D4": 11.2, "LC-ωPBE-D3(BJ)": 11.5, "CCSD(T)": 12.1}], "agreement": {"margin": 0.5, "all methods": {"on_each_member's_sign": {"agree": 7, "disagree": 0}, "on_each_pair's_order": {"agree": 18, "disagree": 0, "too_close_to_tell": 3}}, "PBE0-D3(BJ) against ωB97M-V": {"on_each_member's_sign": {"agree": 7, "disagree": 0}, "on_each_pair's_order": {"agree": 20, "disagree": 0, "too_close_to_tell": 1}, "mean_difference": 1.17, "mean_absolute_difference_as_percent_of_the_mean_size": 9.7, "mean_absolute_difference_in_changes_between_members_as_percent_of_their_mean_size": 14.5}, "r²SCAN-D4 against ωB97M-V": {"on_each_member's_sign": {"agree": 7, "disagree": 0}, "on_each_pair's_order": {"agree": 18, "disagree": 0, "too_close_to_tell": 3}, "mean_difference": 0.371, "mean_absolute_difference_as_percent_of_the_mean_size": 6.6, "mean_absolute_difference_in_changes_between_members_as_percent_of_their_mean_size": 19.9}, "LC-ωPBE-D3(BJ) against ωB97M-V": {"on_each_member's_sign": {"agree": 7, "disagree": 0}, "on_each_pair's_order": {"agree": 20, "disagree": 0, "too_close_to_tell": 1}, "mean_difference": 1.13, "mean_absolute_difference_as_percent_of_the_mean_size": 10.5, "mean_absolute_difference_in_changes_between_members_as_percent_of_their_mean_size": 21.5}, "CCSD(T) against ωB97M-V": {"on_each_member's_sign": {"agree": 4, "disagree": 0}, "on_each_pair's_order": {"agree": 5, "disagree": 0, "too_close_to_tell": 1}, "mean_difference": 2.08, "mean_absolute_difference_as_percent_of_the_mean_size": 15.1, "mean_absolute_difference_in_changes_between_members_as_percent_of_their_mean_size": 13.7}}}, {"quantity": "the product's shortest bond from the centre to that ligand, in Å", "methods_and_checks": ["B3LYP-D4 in C-PCM water, with no outer waters. Each species' form was chosen by ωB97M-V, allowing for outer waters, and so needn't be its lowest without them, or in another method."], "members": [{"member": "1-hydroxyethane-1,1-diphosphonate, as C₂H₆O₇P₂²⁻", "note": "In [Cd(C₂H₆O₇P₂)(H₂O)₄].", "B3LYP-D4": 2.312}, {"member": "L-tartrate, as C₄H₄O₆²⁻", "note": "In [Cd(C₄H₄O₆)(H₂O)₅].", "B3LYP-D4": 2.354}, {"member": "catecholate, as C₆H₄O₂²⁻", "note": "In [Cd(C₆H₄O₂)(H₂O)₃].", "B3LYP-D4": 2.197}, {"member": "malonate, as C₃H₂O₄²⁻", "note": "In [Cd(C₃H₂O₄)(H₂O)₆].", "B3LYP-D4": 2.277}, {"member": "oxalate, as C₂O₄²⁻", "note": "In [Cd(C₂O₄)(H₂O)₄].", "B3LYP-D4": 2.272}, {"member": "phosphate, as HPO₄²⁻", "note": "In [Cd(HPO₄)(H₂O)₅].", "B3LYP-D4": 2.26}, {"member": "sulfate, as SO₄²⁻", "note": "In [Cd(SO₄)(H₂O)₅].", "B3LYP-D4": 2.282}]}]}